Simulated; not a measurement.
{"formula": "BaPdS2", "space_group": "Cmcm", "property": "point defect", "of": {"defect": "K on Ba's site"}, "method": {"name": "HSE06 supercell at one k-point, with the atoms held where r²SCAN+rVV10 left them after a search in PBEsol, and corrected for its size", "program": "VASP 6.6.1, with our DFT code for the band gap and the permittivities, and pydefect 0.10.1 for the correction", "known_error": "Only two deep acceptors' levels were checked, which were 0.06 and 0.13 eV deeper than measured."}, "notes": ["Charges from +1 to −1 were calculated, in a supercell of 48 atoms whose images lie 10.7 Å apart. There, at one mean-value k-point, away from Γ, VASP relaxed eight defect structures with PBEsol, and then, with r²SCAN+rVV10, the best at each charge that the defect held. A relaxation stops, often at its first step in the second functional, once it is predicted to gain under 4 meV more in the first or 8 meV in the second, and that gain is counted. One that runs out of steps may have up to 50 meV left. The size correction (after Kumagai and Oba) uses a static permittivity of 10 to 27 by axis, from our DFT code's perturbation theory with r²SCAN. That functional gives this crystal a direct gap of only 0.32 eV, so the permittivity is a rough one, from a coarse k-mesh that avoids the points of high symmetry."], "caution": "Some of these results are doubtful; see the notes after them.", "structure": {"cell": {"a": 6.782, "b": 10.663, "c": 5.6}, "sites": [["Ba", "4c", 0, 0.3496, 0.25], ["Pd", "4a", 0, 0, 0], ["S", "8g", 0.2374, 0.0965, 0.25]], "relaxed_in": "r²SCAN+rVV10", "starting_structure": "a calculated one from the Materials Project"}, "values": {"stable_charges": null, "transition_levels": null}, "ground_state": {"method": "r²SCAN+rVV10", "program": "our DFT code", "energy_above_hull_meV_per_atom": 15, "magnetic_order": "none"}, "notes_on_the_results": {"notes": ["VASP then ran HSE06 on two of the defect's structures and on the perfect cell, with the atoms held. Those are the states that were stable in r²SCAN or might become so, and the hybrid hasn't tested any other charge. The valence-band top is the perfect cell's highest level, moved by r²SCAN's step from its k-point to the true top, and the gap of 1.2 eV is HSE06's by our DFT code.", "Its levels in HSE06 aren't settled, since not every run finished soundly.", "Counting from the valence-band top, the study from r²SCAN+rVV10's energies, in the same gap, has (0/−1) shallow, about 0.042 eV from the valence-band top by a hydrogen-like model.", "These further numbers aren't settled. HSE06 has only a state at a charge of −1, and so no level.", "The remaining notes are on the crystal's structure and ground state.", "In r²SCAN+rVV10, a gap as narrow as this crystal's is often half the real one, or less."]}, "run_times": {"this_property": ["Our DFT code, r²SCAN single point, 2 runs (8 atoms): 9 s (48 k-points) and 11 s (192 k-points) on 4 vCPUs (AMD EPYC).", "Our DFT code, r²SCAN single point with band energies, 3 runs (8 atoms): from 6 s (105 k-points, bands at 4 k-points) to 20 s (120 k-points, bands at 108 k-points) on 4 vCPUs (AMD EPYC), summing to 37 s.", "Our DFT code, HSE06 single point with band energies (8 atoms, 105 k-points, bands at 1 k-point): 78 s on 16 vCPUs (AMD EPYC).", "Our DFT code, r²SCAN DFPT permittivity and Born charges with their ground state (8 atoms, 48 k-points): 3.3 min on 4 vCPUs (AMD EPYC).", "Our DFT code, r²SCAN DFPT Γ-point phonons with their ground state (8 atoms, 48 k-points): 5.0 min on 16 vCPUs (AMD EPYC).", "pydefect, finite-size charge corrections, 8 runs: 2 s each on 4 vCPUs, summing to 16 s.", "Its runs, timed or not, include those on the perfect crystal, and the semilocal search for the defect's structures."]}}